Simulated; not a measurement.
{"material": "amorphous Hf₀.₈Al₀.₂O₁.₉ on Si₃Ge", "family": "amorphous insulators on silicon, germanium and other cubic channels", "design": {"channel": "Si3Ge", "host": "Hf", "guest": "Al", "share": 0.2, "nitrogen": 0}, "what": "one cell of amorphous Hf₀.₈Al₀.₂O₁.₉", "formula": "Al8Hf32O76", "method": "Quenched from the melt with the learned potential PET-MAD, which also gave the vibrations, and relaxed with its cell in r²SCAN (our DFT code). The gap with vibrations is from one snapshot, so its difference from the gap at rest is noisy. A gap is at Γ. It passes over one filled level for every 20 anions, and up to as many empty ones that are spread over fewer than ten atoms. The optical permittivity is from r²SCAN in VASP.", "check_against_measurements": {"summary": "This method failed its check, against internal photoemission from one group on 12 channels and photoemission from seven groups on silicon. Between channels, a change in the insulator's conduction edge over the channel's valence edge was 0.68 eV off (root mean square), where 0.5 was allowed and predicting no change gives 0.70. A change of insulator was 0.69 eV off for electrons, against 0.64, and 0.87 for holes, against 0.92. Without silica, both were about twice as far off as predicting no change. Against internal photoemission, the conduction edges of insulators other than silica lay 0.5 eV too low on silicon, on average, and 0.5 eV too high on germanium. Barriers for holes were 0.7 eV too high on average, and Al₂O₃'s and HfO₂'s on silicon 0.9 to 2.3 eV too high. Nine of the alloy channels weren't compared, SiGe among them. The channel's gap, which the barrier for electrons subtracts, is unchecked, as are the density, the permittivity and the bonds.", "properties": {}}, "caveats": ["By our own rule, a cell is partly crystallised if its cations' strongest Bragg peak is over half a perfect crystal's. Glassy ones have 0.15 to 0.4 of it, and some lie between.", "The hybrid's gaps of these glasses can miss those of real films by about 2 eV either way. Silica's is 9.9 eV against a measured 8.9 (Afanas'ev and Stesmans, 2000)."], "quench_ps": 13.8, "partly_crystallised": false, "density_g_cm3": 7.997, "optical_permittivity_zz": 3.853, "gap_ev": {"r2scan": 4.643, "hse06": 5.745, "dielectric_dependent_pbe0": 6.592, "dielectric_dependent_pbe0_with_vibrations": 6.288}, "cations": {"Al": {"anions_around": 4.375, "median_bond_angstrom": 1.781}, "Hf": {"anions_around": 6.188, "median_bond_angstrom": 2.1}}, "largest_force_left_ev_angstrom": 0.053, "structure_from_learned_potential": {"lattice_angstrom": [[11.426, 0.0, 0.0], [0.0, 11.426, 0.0], [0.0, 0.0, 11.426]], "sites_fractional": [["O", 0.5649, 0.1254, 0.2133], ["O", 0.3854, 0.8643, 0.7424], ["O", 0.1839, 0.7209, 0.5774], ["O", 0.3489, 0.6294, 0.714], ["O", 0.9679, 0.3404, 0.5919], ["O", 0.2033, 0.8465, 0.3462], ["O", 0.2623, 0.7257, 0.9251], ["Hf", 0.9846, 0.5945, 0.8392], ["O", 0.5761, 0.5792, 0.2931], ["O", 0.9397, 0.4207, 0.3627], ["O", 0.0211, 0.0989, 0.7031], ["O", 0.8145, 0.9683, 0.4025], ["O", 0.157, 0.3055, 0.4556], ["O", 0.2785, 0.908, 0.1328], ["Hf", 0.8533, 0.291, 0.2906], ["O", 0.2074, 0.4895, 0.5962], ["Hf", 0.5038, 0.7186, 0.693], ["Hf", 0.2999, 0.385, 0.3729], ["O", 0.8038, 0.5909, 0.8132], ["O", 0.89, 0.9825, 0.8562], ["O", 0.8269, 0.8578, 0.0214], ["Hf", 0.6564, 0.8847, 0.9839], ["Hf", 0.9697, 0.0196, 0.332], ["Hf", 0.4569, 0.0063, 0.8192], ["Hf", 0.6222, 0.7483, 0.2544], ["O", 0.9207, 0.1741, 0.4298], ["Hf", 0.7377, 0.8455, 0.5116], ["O", 0.7804, 0.6704, 0.1835], ["O", 0.5926, 0.8508, 0.3967], ["Al", 0.197, 0.0349, 0.1114], ["Hf", 0.7627, 0.1161, 0.5148], ["Hf", 0.5293, 0.1873, 0.3774], ["O", 0.5622, 0.3176, 0.5237], ["O", 0.5901, 0.8587, 0.6204], ["O", 0.4301, 0.3842, 0.7222], ["O", 0.4397, 0.8015, 0.2335], ["Al", 0.1242, 0.5498, 0.2165], ["O", 0.6003, 0.6047, 0.5972], ["O", 0.181, 0.2568, 0.7212], ["O", 0.4343, 0.5653, 0.0545], ["Hf", 0.9712, 0.9295, 0.7087], ["O", 0.3894, 0.5156, 0.4652], ["Al", 0.1729, 0.8564, 0.4956], ["O", 0.229, 0.6543, 0.1675], ["O", 0.0007, 0.6851, 0.9831], ["Al", 0.9943, 0.706, 0.5875], ["O", 0.7471, 0.4943, 0.4677], ["O", 0.3119, 0.4097, 0.9291], ["O", 0.6419, 0.923, 0.1721], ["Hf", 0.4644, 0.9082, 0.4981], ["Hf", 0.0515, 0.466, 0.5016], ["Hf", 0.9246, 0.7469, 0.1212], ["Al", 0.2834, 0.7859, 0.2271], ["O", 0.5909, 0.0657, 0.4951], ["O", 0.1522, 0.5346, 0.8387], ["O", 0.4941, 0.1341, 0.7143], ["O", 0.1211, 0.4731, 0.0796], ["Hf", 0.3359, 0.2846, 0.058], ["O", 0.4907, 0.961, 0.9937], ["O", 0.1287, 0.0773, 0.2447], ["Hf", 0.5663, 0.4838, 0.4508], ["Hf", 0.2528, 0.0683, 0.3764], ["O", 0.569, 0.7198, 0.8553], ["O", 0.2927, 0.3672, 0.2008], ["O", 0.3305, 0.1181, 0.1302], ["O", 0.3498, 0.2127, 0.4075], ["Hf", 0.8453, 0.5763, 0.33], ["Al", 0.3055, 0.6164, 0.5594], ["O", 0.8311, 0.7352, 0.6156], ["O", 0.7602, 0.7212, 0.3887], ["O", 0.169, 0.5062, 0.356], ["O", 0.8513, 0.1012, 0.2056], ["O", 0.6464, 0.5096, 0.9988], ["Hf", 0.0652, 0.2069, 0.5692], ["O", 0.6741, 0.2682, 0.8725], ["Al", 0.5504, 0.6326, 0.9804], ["O", 0.0312, 0.7517, 0.7469], ["Hf", 0.7484, 0.4309, 0.8831], ["O", 0.2895, 0.9622, 0.5232], ["O", 0.6427, 0.9841, 0.8303], ["Hf", 0.918, 0.0196, 0.0345], ["O", 0.9721, 0.6247, 0.4532], ["O", 0.9753, 0.2869, 0.1695], ["O", 0.4063, 0.744, 0.5262], ["O", 0.922, 0.433, 0.9168], ["O", 0.9737, 0.9075, 0.1865], ["Hf", 0.2257, 0.7744, 0.769], ["O", 0.6971, 0.4254, 0.7149], ["O", 0.1515, 0.9381, 0.7728], ["Hf", 0.0231, 0.3266, 0.0172], ["O", 0.6011, 0.7405, 0.0722], ["Hf", 0.4505, 0.9738, 0.1661], ["O", 0.5025, 0.3678, 0.3168], ["O", 0.7405, 0.188, 0.6721], ["O", 0.7312, 0.0624, 0.0193], ["O", 0.3182, 0.0931, 0.8766], ["O", 0.1659, 0.2364, 0.9784], ["Hf", 0.1532, 0.1116, 0.8404], ["Hf", 0.5703, 0.2877, 0.6982], ["Hf", 0.7632, 0.1171, 0.8356], ["Hf", 0.7777, 0.562, 0.6329], ["O", 0.0935, 0.023, 0.9978], ["Al", 0.7007, 0.0678, 0.1736], ["O", 0.5032, 0.3153, 0.074], ["O", 0.9897, 0.6192, 0.2267], ["O", 0.021, 0.8582, 0.54], ["O", 0.7091, 0.2153, 0.3703], ["O", 0.4208, 0.0124, 0.3455], ["O", 0.82, 0.9764, 0.6214], ["Hf", 0.2643, 0.4129, 0.7512], ["Hf", 0.2609, 0.5699, 0.0016], ["O", 0.7417, 0.4111, 0.2179], ["O", 0.9169, 0.1862, 0.9452], ["Hf", 0.5737, 0.4434, 0.161], ["O", 0.9687, 0.5567, 0.6534], ["O", 0.0975, 0.0528, 0.4621]]}, "structure_after_r2scan": {"lattice_angstrom": [[11.313, -0.251, -0.249], [-0.251, 11.444, -0.124], [-0.249, -0.124, 11.469]], "sites_fractional": [["O", 0.5659, 0.1246, 0.2106], ["O", 0.3898, 0.8621, 0.7489], ["O", 0.1866, 0.7178, 0.5845], ["O", 0.3582, 0.6265, 0.7163], ["O", 0.9758, 0.3361, 0.595], ["O", 0.2052, 0.8431, 0.3529], ["O", 0.2843, 0.724, 0.9358], ["Hf", 0.9886, 0.5932, 0.8425], ["O", 0.5737, 0.5805, 0.295], ["O", 0.9324, 0.4233, 0.3659], ["O", 0.0332, 0.0938, 0.7034], ["O", 0.8159, 0.9699, 0.404], ["O", 0.1582, 0.3089, 0.4565], ["O", 0.2676, 0.9024, 0.1395], ["Hf", 0.8484, 0.2926, 0.2869], ["O", 0.2079, 0.4921, 0.5989], ["Hf", 0.5106, 0.7264, 0.6926], ["Hf", 0.2936, 0.3807, 0.3597], ["O", 0.8059, 0.5931, 0.8149], ["O", 0.8855, 0.98, 0.852], ["O", 0.8177, 0.8496, 0.0119], ["Hf", 0.6441, 0.8777, 0.9803], ["Hf", 0.9656, 0.0274, 0.3304], ["Hf", 0.4495, 0.0146, 0.8223], ["Hf", 0.6198, 0.7498, 0.2549], ["O", 0.9242, 0.1783, 0.4255], ["Hf", 0.7439, 0.8459, 0.5133], ["O", 0.7728, 0.6705, 0.1824], ["O", 0.5942, 0.8493, 0.3994], ["Al", 0.1907, 0.0278, 0.1155], ["Hf", 0.7691, 0.1202, 0.5124], ["Hf", 0.5275, 0.189, 0.3732], ["O", 0.5543, 0.3189, 0.5195], ["O", 0.5987, 0.8633, 0.6202], ["O", 0.4387, 0.3836, 0.7284], ["O", 0.4372, 0.8022, 0.2344], ["Al", 0.1161, 0.5502, 0.2135], ["O", 0.6019, 0.6103, 0.5997], ["O", 0.1925, 0.2594, 0.721], ["O", 0.4401, 0.5565, 0.0598], ["Hf", 0.9746, 0.9252, 0.712], ["O", 0.3855, 0.5139, 0.4634], ["Al", 0.1806, 0.851, 0.5031], ["O", 0.2307, 0.6496, 0.1725], ["O", 0.001, 0.6873, 0.9866], ["Al", 0.0024, 0.7049, 0.5919], ["O", 0.7442, 0.5004, 0.4686], ["O", 0.3071, 0.4095, 0.9288], ["O", 0.6392, 0.9221, 0.1722], ["Hf", 0.4719, 0.9138, 0.4977], ["Hf", 0.0507, 0.4647, 0.5025], ["Hf", 0.9165, 0.7461, 0.1185], ["Al", 0.2807, 0.7844, 0.2338], ["O", 0.5939, 0.0699, 0.4921], ["O", 0.1606, 0.548, 0.8376], ["O", 0.4837, 0.1271, 0.7018], ["O", 0.1139, 0.4767, 0.0741], ["Hf", 0.3363, 0.2712, 0.0445], ["O", 0.4818, 0.9578, 0.9935], ["O", 0.1267, 0.0737, 0.2454], ["Hf", 0.5621, 0.4852, 0.4485], ["Hf", 0.2531, 0.0593, 0.3774], ["O", 0.5757, 0.7223, 0.8598], ["O", 0.2892, 0.3568, 0.1873], ["O", 0.3275, 0.1119, 0.1293], ["O", 0.3457, 0.2115, 0.3993], ["Hf", 0.8416, 0.5782, 0.3293], ["Al", 0.3075, 0.6154, 0.5606], ["O", 0.8405, 0.7409, 0.6205], ["O", 0.7656, 0.725, 0.3874], ["O", 0.1638, 0.4995, 0.349], ["O", 0.8474, 0.1055, 0.2067], ["O", 0.6458, 0.5088, 0.9933], ["Hf", 0.0764, 0.2087, 0.5716], ["O", 0.6701, 0.2651, 0.8652], ["Al", 0.5506, 0.6275, 0.9785], ["O", 0.039, 0.751, 0.7548], ["Hf", 0.7444, 0.4322, 0.8782], ["O", 0.2969, 0.9635, 0.5274], ["O", 0.6286, 0.9849, 0.8288], ["Hf", 0.9122, 0.0139, 0.0293], ["O", 0.9775, 0.6261, 0.4553], ["O", 0.9723, 0.2947, 0.1699], ["O", 0.4064, 0.7462, 0.5305], ["O", 0.9203, 0.4294, 0.9106], ["O", 0.9642, 0.9095, 0.1829], ["Hf", 0.2322, 0.7667, 0.7809], ["O", 0.697, 0.4234, 0.7086], ["O", 0.1676, 0.9383, 0.7872], ["Hf", 0.0162, 0.3245, 0.0165], ["O", 0.5903, 0.7393, 0.075], ["Hf", 0.4467, 0.9713, 0.1643], ["O", 0.5009, 0.3673, 0.3113], ["O", 0.7395, 0.1858, 0.6704], ["O", 0.7273, 0.0551, 0.0163], ["O", 0.3323, 0.1257, 0.8905], ["O", 0.1553, 0.2385, 0.974], ["Hf", 0.161, 0.1143, 0.8413], ["Hf", 0.5675, 0.2818, 0.69], ["Hf", 0.7591, 0.1157, 0.8323], ["Hf", 0.7774, 0.5659, 0.6354], ["O", 0.0894, 0.0248, 0.9964], ["Al", 0.6972, 0.0667, 0.167], ["O", 0.505, 0.3103, 0.0687], ["O", 0.9844, 0.6208, 0.2248], ["O", 0.0316, 0.8585, 0.5507], ["O", 0.7089, 0.2245, 0.3769], ["O", 0.4224, 0.0127, 0.345], ["O", 0.8279, 0.9811, 0.6201], ["Hf", 0.2748, 0.4209, 0.752], ["Hf", 0.2633, 0.5675, 0.0079], ["O", 0.7404, 0.4162, 0.2173], ["O", 0.9053, 0.1833, 0.946], ["Hf", 0.5692, 0.4455, 0.1576], ["O", 0.9673, 0.5564, 0.6545], ["O", 0.0991, 0.056, 0.4621]]}, "run_times": ["r²SCAN and HSE06 on the channel's crystal in our DFT code (8 atoms): 120 s on 16 vCPUs (Intel Xeon).", "melt, quench and vibrations of the glass with PET-MAD, 6 runs (116 atoms): 1,861 to 2,797 s each on 4 vCPUs (AMD EPYC).", "r²SCAN relaxation of the glass in our DFT code, 6 runs (116 atoms): 190 to 754 s each on 16 vCPUs (AMD EPYC, Intel Xeon).", "levels of the glass in our DFT code, once with HSE06 and twice with dielectric-dependent PBE0, 6 runs (116 atoms): 586 to 992 s each on 16 vCPUs (AMD EPYC, Intel Xeon).", "melt and quench of the insulator on the channel with PET-MAD, 10 runs (220 atoms): 552 to 1,518 s each on 16 vCPUs (AMD EPYC, Intel Xeon).", "r²SCAN relaxation of the stack in our DFT code, 10 runs (220 atoms): 154 to 469 s each on 16 vCPUs (AMD EPYC, Intel Xeon)."]}